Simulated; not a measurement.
{"material": "amorphous SiO₂/largely crystalline HfO₂ with an oxide layer of 50% Mo and 50% Y", "family": "dipole layers between amorphous silica and largely crystalline hafnia", "design": {"dopant": "Y", "codopant": "Mo", "share": 50}, "added_cations_1e14_per_cm2": {"Mo": 3.63, "Y": 3.63}, "method": "Learned potentials made this structure. NEP89 quenched the two films, and PET-MAD relaxed them, and then, with every mass set to 25 u, melted the middle of the stack at 5000 K, held it at 3200 K for 4.5 ps, cooled it to 1400 K in 9 ps and then to 100 K, and relaxed it. r²SCAN at 500 eV (PAW, Γ point, dipole correction) then relaxed it for up to 12 steps, towards 0.12 eV/Å. Atoms tagged 0 stayed where the potentials put them, and those tagged 2 moved as one body. The undoped stacks' and crystalline oxides' values were calculated beforehand in the DFT code, with the same PAW files. A threshold shift is the vacuum step of a blank, which is the same stack with a layer of HfO₂, less this stack's.", "check_against_measurements": "This method missed its check: for six elements, differences between mean shifts were 0.32 V off, where 0.25 was allowed and predicting no change gives 0.44. That supports a large change's direction, and not its size. The other quantities are unchecked. No measured shift was compared for Mo. Measured with Y alone, in other stacks: −0.14 V for 0.1 nm of its oxide, and −0.22 V for 0.7 nm (Zheng et al., IEEE Transactions on Electron Devices, 2022).", "limits": "There is no silicon channel, gate metal or fixed charge, and the layer was put at the interface by hand. The potentials have no explicit long-range electrostatics. PET-MAD's energies favour large dipoles more than r²SCAN's do, so it probably exaggerates differences between layers. The slab's free faces can set its gap. The melt's height is fixed by an assumed volume for each oxide, which the added thickness mostly repeats.", "note": "This is one small glass. Its step scatters from glass to glass by 0.6 to 1.2 V, depending on the layer, so only the mean of many is a prediction. A state's shares are as the DFT code divides it among the atoms, and another division would give other shares.", "zero_of_the_shifts": "The blank only adds HfO₂ to HfO₂, which should shift nothing, yet its vacuum step lies 0.26 ± 0.05 V from that of the stack with no layer, for an unknown cause. So the zero of these shifts is unsure by about that much, and those from the blank were mostly more negative than the measured ones. This layer's mean shift is negative from the blank and positive from the stack with no layer, so the calculation doesn't show which way it moves a threshold.", "threshold_shift_of_all_cells_V": {"mean": -0.226, "standard_error": 0.074, "cells": 128, "mean_from_the_stack_with_no_layer": 0.039}, "r2SCAN": {"vacuum_step_hafnia_less_silica_eV": -1.085, "slab_gap_eV": 1.616, "highest_filled_state_shares": {"Si": 0.0, "O": 0.95, "Hf": 0.04, "Y": 0.01, "Mo": 0.0}, "lowest_empty_state_shares": {"Si": 0.0, "O": 0.36, "Hf": 0.05, "Y": 0.0, "Mo": 0.6}, "threshold_shift_V": -1.007, "largest_force_left_eV_per_angstrom": 0.107, "dopants": {"Mo": {"effective_coordination_number": 4.61, "oxygen_bond_angstrom": 1.825, "share_of_its_oxygens_on_Si": 0.3, "share_of_its_oxygens_on_Hf": 0.35}, "Y": {"effective_coordination_number": 4.63, "oxygen_bond_angstrom": 2.221, "share_of_its_oxygens_on_Si": 0.55, "share_of_its_oxygens_on_Hf": 0.2}}, "Si_O_Si_bridges": 41, "oxygens_on_one_Si": 15, "O_O_bonds": 0}, "structure_from_the_learned_potentials": {"cell_angstrom": [10.5, 10.5, 30.0], "elements": "Si O Si Si Si O O O O Si O O Si O O O O O Si O O Si O O Si Si O Si O Si O O O O Si O O Si O Si O O O Si Si O Si Si Si O Si O O O Si O O O O O O O O Si O O O O O Si O O O Hf Hf Hf Hf Hf Hf O Hf O Hf O O O O O Hf Hf O O O O Hf O O O Hf O O O O O Hf O O O O Hf Hf Hf Hf O O O O O O O O Hf O Hf O O O Hf O O O O Hf O O O O Hf O Hf O O Hf O O O O Y Mo O O Y O Mo Y O O Mo O Mo O O O Y O O O O O O", "tags": "11110110001110111110001100100110001001000111100100111100011001000011011112122121111121212221122221111212121121221211221111211221112211222222122211111111111111111111111111", "positions_angstrom": [[0.202, 3.072, 16.306], [7.904, 0.802, 12.13], [1.468, 9.388, 13.749], [2.274, 7.224, 9.556], [8.864, 7.868, 6.428], [9.922, 6.264, 14.081], [1.395, 6.021, 10.272], [5.533, 2.681, 6.766], [7.373, 4.471, 6.126], [2.384, 2.802, 8.981], [1.541, 9.719, 15.286], [9.526, 4.551, 10.289], [5.728, 3.728, 11.29], [10.433, 10.126, 8.656], [4.591, 10.268, 10.75], [9.007, 1.274, 9.938], [8.457, 8.491, 10.398], [3.202, 1.572, 9.689], [7.51, 7.67, 9.409], [9.747, 3.645, 5.477], [7.304, 3.575, 8.57], [9.928, 2.061, 5.857], [1.503, 0.109, 12.649], [2.99, 8.39, 10.454], [4.35, 5.27, 8.886], [6.373, 3.944, 7.276], [4.975, 7.992, 12.058], [0.784, 9.171, 7.644], [3.167, 4.187, 8.766], [10.132, 4.651, 13.742], [0.518, 4.529, 12.367], [6.188, 0.344, 5.747], [8.029, 0.079, 7.592], [1.421, 7.861, 8.33], [0.576, 4.635, 10.731], [2.064, 2.247, 7.518], [4.922, 0.519, 8.1], [6.091, 7.745, 15.683], [10.311, 8.581, 6.507], [8.949, 4.845, 6.258], [3.718, 6.763, 8.965], [3.596, 5.933, 13.04], [2.716, 8.4, 13.361], [8.432, 4.732, 9.111], [4.874, 1.049, 9.698], [1.906, 10.106, 6.961], [2.13, 1.106, 6.385], [7.616, 1.655, 10.818], [5.07, 1.144, 6.599], [5.334, 5.141, 7.617], [4.66, 8.621, 10.606], [6.514, 1.13, 9.769], [7.284, 3.237, 11.108], [7.57, 6.032, 9.56], [7.746, 10.481, 5.986], [3.649, 1.097, 5.801], [9.071, 6.394, 5.753], [5.17, 4.843, 10.237], [7.404, 6.446, 19.001], [9.815, 1.931, 7.486], [0.899, 1.515, 5.386], [7.456, 6.881, 15.261], [9.45, 4.824, 7.815], [9.256, 0.728, 8.425], [8.181, 7.773, 7.913], [7.981, 8.925, 5.547], [4.865, 2.341, 11.113], [4.937, 7.508, 14.594], [8.751, 1.072, 5.269], [4.021, 7.488, 13.268], [5.917, 8.178, 9.634], [1.257, 3.285, 10.074], [2.167, 3.585, 20.948], [7.087, 9.217, 24.301], [5.485, 7.483, 19.098], [8.837, 6.632, 23.202], [5.335, 1.381, 23.2], [3.534, 5.038, 20.558], [5.335, 6.63, 23.204], [10.151, 6.306, 19.641], [7.058, 5.006, 20.537], [6.937, 1.266, 19.047], [8.68, 2.508, 19.018], [0.122, 2.784, 19.609], [1.834, 0.012, 24.671], [9.271, 3.463, 17.14], [0.09, 5.224, 22.723], [9.0, 9.114, 20.891], [0.086, 9.219, 24.302], [1.835, 6.631, 23.207], [0.082, 10.473, 22.718], [1.726, 1.076, 21.062], [1.911, 6.325, 21.122], [3.584, 10.468, 22.716], [0.086, 3.967, 24.304], [7.087, 2.494, 22.912], [1.833, 2.817, 24.728], [5.407, 6.401, 20.917], [7.235, 10.48, 20.56], [3.711, 1.266, 19.259], [6.919, 3.748, 18.82], [8.837, 8.068, 24.729], [0.004, 1.574, 15.874], [5.335, 0.009, 24.673], [3.379, 10.321, 20.613], [0.087, 7.75, 22.912], [1.765, 9.051, 20.274], [6.454, 9.362, 15.688], [8.834, 0.01, 24.677], [2.685, 5.241, 17.41], [8.837, 1.382, 23.202], [3.586, 9.217, 24.3], [0.111, 0.042, 20.223], [1.836, 8.071, 24.731], [8.794, 3.997, 20.62], [3.809, 3.783, 18.698], [7.088, 10.467, 22.716], [3.585, 7.743, 22.915], [5.431, 1.01, 21.08], [1.709, 6.943, 17.335], [10.497, 8.702, 13.347], [5.344, 2.459, 19.435], [0.085, 2.501, 22.909], [2.052, 2.454, 19.095], [8.807, 1.205, 21.035], [7.087, 7.744, 22.913], [8.833, 5.259, 24.674], [1.412, 7.265, 19.263], [9.343, 0.59, 18.667], [10.162, 8.52, 18.726], [5.336, 2.817, 24.726], [3.582, 5.216, 22.72], [0.319, 4.558, 20.686], [5.317, 3.838, 20.879], [7.083, 5.218, 22.718], [3.585, 2.494, 22.913], [5.334, 5.258, 24.676], [3.584, 3.966, 24.304], [8.837, 2.818, 24.73], [1.833, 1.383, 23.198], [5.53, 7.332, 17.109], [5.336, 8.068, 24.727], [7.086, 3.965, 24.302], [1.836, 5.26, 24.683], [1.578, 3.333, 17.191], [7.172, 1.757, 15.379], [1.349, 0.582, 18.587], [3.375, 1.144, 12.34], [8.983, 7.82, 14.391], [0.43, 4.09, 15.041], [4.819, 0.633, 13.966], [0.223, 10.256, 16.89], [9.298, 8.812, 15.771], [5.837, 0.601, 15.424], [7.585, 3.926, 15.597], [8.407, 6.634, 21.179], [8.653, 4.053, 13.819], [8.751, 7.699, 19.704], [4.683, 9.07, 19.868], [4.13, 4.451, 14.112], [3.092, 5.127, 15.444], [5.424, 4.123, 15.321], [1.584, 5.019, 19.088], [9.37, 9.831, 11.711], [4.903, 1.099, 16.751], [3.665, 6.446, 18.958], [3.251, 3.024, 13.607], [5.554, 4.272, 12.785], [7.987, 8.611, 13.22], [7.187, 8.828, 19.297]]}, "structure_after_r2SCAN": {"cell_angstrom": [10.5, 10.5, 30.0], "elements": "Si O Si Si Si O O O O Si O O Si O O O O O Si O O Si O O Si Si O Si O Si O O O O Si O O Si O Si O O O Si Si O Si Si Si O Si O O O Si O O O O O O O O Si O O O O O Si O O O Hf Hf Hf Hf Hf Hf O Hf O Hf O O O O O Hf Hf O O O O Hf O O O Hf O O O O O Hf O O O O Hf Hf Hf Hf O O O O O O O O Hf O Hf O O O Hf O O O O Hf O O O O Hf O Hf O O Hf O O O O Y Mo O O Y O Mo Y O O Mo O Mo O O O Y O O O O O O", "tags": "11110110001110111110001100100110001001000111100100111100011001000011011112122121111121212221122221111212121121221211221111211221112211222222122211111111111111111111111111", "positions_angstrom": [[0.009, 3.051, 16.088], [7.946, 0.825, 12.146], [1.377, 9.239, 13.611], [2.266, 7.213, 9.542], [8.864, 7.868, 6.428], [9.573, 6.175, 13.77], [1.376, 6.008, 10.229], [5.533, 2.681, 6.766], [7.373, 4.471, 6.126], [2.384, 2.802, 8.981], [1.51, 9.729, 15.098], [9.518, 4.53, 10.27], [5.718, 3.697, 11.265], [10.433, 10.126, 8.656], [4.549, 10.244, 10.703], [9.018, 1.291, 9.926], [8.461, 8.488, 10.391], [3.153, 1.531, 9.677], [7.512, 7.673, 9.406], [9.747, 3.645, 5.477], [7.304, 3.575, 8.57], [9.928, 2.061, 5.857], [1.348, -0.105, 12.422], [2.963, 8.378, 10.444], [4.35, 5.27, 8.886], [6.373, 3.944, 7.276], [4.916, 7.943, 12.019], [0.784, 9.171, 7.644], [3.167, 4.187, 8.766], [9.982, 4.59, 13.572], [0.517, 4.501, 12.31], [6.188, 0.344, 5.747], [8.029, 0.079, 7.592], [1.421, 7.861, 8.33], [0.569, 4.628, 10.69], [2.064, 2.247, 7.518], [4.922, 0.519, 8.1], [5.859, 7.538, 15.49], [10.311, 8.581, 6.507], [8.949, 4.845, 6.258], [3.718, 6.763, 8.965], [3.489, 5.749, 12.697], [2.559, 8.163, 13.263], [8.423, 4.733, 9.103], [4.904, 1.031, 9.701], [1.906, 10.106, 6.961], [2.13, 1.106, 6.385], [7.633, 1.636, 10.819], [5.07, 1.144, 6.599], [5.334, 5.141, 7.617], [4.642, 8.607, 10.573], [6.542, 1.043, 9.796], [7.267, 3.215, 11.063], [7.568, 6.033, 9.56], [7.746, 10.481, 5.986], [3.649, 1.097, 5.801], [9.071, 6.394, 5.753], [5.167, 4.845, 10.242], [7.174, 6.452, 18.799], [9.815, 1.931, 7.486], [0.899, 1.515, 5.386], [7.273, 6.775, 15.117], [9.45, 4.824, 7.815], [9.256, 0.728, 8.425], [8.181, 7.773, 7.913], [7.981, 8.925, 5.547], [4.849, 2.322, 10.999], [4.739, 7.071, 14.43], [8.751, 1.072, 5.269], [3.876, 7.286, 13.076], [5.917, 8.175, 9.619], [1.261, 3.262, 10.079], [1.962, 3.637, 20.656], [6.901, 9.25, 24.01], [5.359, 7.534, 18.915], [8.651, 6.666, 22.911], [5.148, 1.414, 22.909], [3.35, 5.08, 20.303], [5.149, 6.663, 22.912], [9.917, 6.335, 19.162], [6.884, 5.009, 20.29], [6.698, 1.23, 18.739], [8.485, 2.482, 18.805], [-0.061, 2.827, 19.329], [1.648, 0.045, 24.38], [9.036, 3.36, 16.865], [-0.096, 5.257, 22.432], [8.74, 9.124, 20.635], [-0.1, 9.252, 24.011], [1.649, 6.664, 22.916], [-0.104, 10.506, 22.427], [1.589, 1.067, 20.755], [1.654, 6.34, 20.828], [3.397, 10.502, 22.425], [-0.1, 4.0, 24.013], [6.9, 2.527, 22.621], [1.647, 2.851, 24.436], [5.233, 6.449, 20.678], [6.918, 10.417, 20.224], [3.57, 1.263, 18.931], [6.747, 3.733, 18.61], [8.651, 8.101, 24.438], [-0.141, 1.578, 15.532], [5.149, 0.042, 24.381], [3.286, 10.359, 20.341], [-0.1, 7.783, 22.621], [1.861, 9.032, 19.927], [6.116, 9.157, 15.35], [8.647, 0.043, 24.385], [2.545, 5.251, 17.155], [8.651, 1.415, 22.91], [3.4, 9.25, 24.009], [-0.098, 0.042, 19.915], [1.649, 8.104, 24.439], [8.622, 4.03, 20.375], [3.63, 3.833, 18.451], [6.901, 10.5, 22.425], [3.399, 7.776, 22.623], [5.245, 1.147, 20.819], [1.637, 6.988, 17.039], [10.388, 8.572, 13.325], [5.162, 2.506, 19.198], [-0.101, 2.534, 22.618], [1.87, 2.44, 18.846], [8.576, 1.194, 20.71], [6.9, 7.777, 22.622], [8.646, 5.292, 24.382], [1.277, 7.305, 18.954], [9.185, 0.62, 18.36], [10.134, 8.685, 18.638], [5.15, 2.85, 24.435], [3.396, 5.25, 22.429], [0.123, 4.623, 20.372], [5.116, 3.908, 20.628], [6.897, 5.251, 22.427], [3.398, 2.527, 22.622], [5.147, 5.292, 24.385], [3.398, 3.999, 24.012], [8.651, 2.851, 24.438], [1.647, 1.416, 22.907], [5.285, 7.233, 16.935], [5.15, 8.102, 24.436], [6.9, 3.998, 24.01], [1.649, 5.294, 24.392], [1.386, 3.302, 16.975], [6.787, 1.568, 15.092], [1.162, 0.602, 18.317], [3.093, 1.146, 12.07], [8.792, 7.746, 14.307], [0.248, 4.183, 14.934], [4.532, 0.414, 13.568], [0.084, 10.286, 16.616], [9.215, 8.623, 15.75], [5.475, 0.377, 15.063], [7.341, 3.677, 15.221], [8.302, 6.652, 20.884], [8.59, 3.82, 13.562], [8.599, 7.735, 19.434], [4.96, 9.246, 19.884], [3.965, 4.391, 13.966], [2.794, 5.069, 15.146], [5.165, 4.084, 15.284], [1.402, 5.089, 18.774], [9.379, 9.822, 11.727], [4.434, 0.811, 16.316], [3.498, 6.542, 18.771], [3.162, 2.931, 13.424], [5.569, 4.163, 12.796], [7.879, 8.678, 13.188], [7.164, 8.839, 18.782]]}, "run_times": ["melt and quench of 2 cells with the learned potential PET-MAD, 64 runs (170 atoms): 2,051 to 5,493 s each on 4 vCPUs (AMD EPYC, Intel Xeon).", "r²SCAN relaxation, 128 runs (170 atoms): 131 to 1,350 s each on 16 vCPUs (AMD EPYC, Intel Xeon).", "HSE06 single point, 4 runs (170 atoms): 487 to 845 s each on 16 vCPUs (AMD EPYC, Intel Xeon)."]}